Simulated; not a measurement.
{"formula": "Y(SH)S", "space_group": "P2_1/m", "property": "electric field gradients and quadrupole couplings", "method": {"name": "r²SCAN", "program": "dft", "known_error": "In our tests on 74 crystals, 83 quadrupole couplings of various elements lay typically 10% from the measured ones, and within 25% four times in five, though small ones can be far off."}, "notes": ["The gradients are for atoms at rest. Vzz is the tensor's principal value of largest size. A coupling is the size of eQVzz/h, for the isotope's tabulated quadrupole moment Q (Stone, IAEA, INDC(NDS)-0833, 2021). A site's number counts its element's sites in the structure's order.", "Our tests had no ²H.", "The remaining notes are on the crystal's structure and ground state.", "The gap in r²SCAN is typically 20 to 30% too narrow, by our tests."], "caution": "Some of these results are doubtful; see the notes after them.", "structure": {"cell": {"a": 5.383, "b": 4.182, "c": 7.218, "beta": 109.18}, "sites": [["Y", "2e", 0.1701, 0.25, 0.3182], ["H", "2e", 0.505, 0.25, 0.9224], ["S", "2e", 0.7213, 0.25, 0.4253], ["S", "2e", 0.7606, 0.25, 0.9389]], "relaxed_in": "r²SCAN", "starting_structure": "a calculated one, made by putting other elements into a structure from the Materials Project or the Crystallography Open Database and relaxing it with the learned potential PET-OMat"}, "values": {"sites": {"Y": {"Vzz_1e21_V_per_m2": -1.37, "asymmetry": 0.04}, "H": {"Vzz_1e21_V_per_m2": 2.2, "asymmetry": 0.02, "isotope": "2H", "quadrupole_coupling_size_MHz": 0.152, "highest_NQR_line_MHz": 0.114}, "S1": {"Vzz_1e21_V_per_m2": 0.95, "asymmetry": 0.9, "Vzz_axis": "towards a neighbouring Y", "isotope": "33S", "quadrupole_coupling_size_MHz": 1.6, "highest_NQR_line_MHz": 0.902}, "S2": {"Vzz_1e21_V_per_m2": 15.0, "asymmetry": 0.05, "Vzz_axis": "along a (towards a neighbouring H)", "isotope": "33S", "quadrupole_coupling_size_MHz": 25.2, "highest_NQR_line_MHz": 12.6}}}, "ground_state": {"method": "r²SCAN", "program": "dft", "energy_above_hull_meV_per_atom": 7, "magnetic_order": "none"}, "notes_on_the_results": {"notes": ["By Löwdin's projections, S1's p orbital along the axis of Vzz holds 1.60 electrons, and the two across it 1.63 each on average; S2's p orbital along the axis of Vzz holds 1.23 electrons, and the two across it 1.72 each on average. These counts move charge from anions to cations, so they compare only between sites with like neighbours, and to about 0.03 electron. In our tests such counts followed large changes of a gradient, but not always those of about 10%.", "Where the asymmetry is near 1, Vzz's sign and axis say little."]}, "run_times": {"this_property": ["r²SCAN single point with electric field gradients (8 atoms, 240 k-points): 9 s on 4 vCPUs (Intel Xeon).", "r²SCAN single point (8 atoms, 240 k-points): 10 s on 4 vCPUs (Intel Xeon).", "Together these used 76 vCPU-seconds."]}}